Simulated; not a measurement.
{"material": "amorphous SiO₂/largely crystalline HfO₂ with an oxide layer of 50% Ge and 50% In", "family": "dipole layers between amorphous silica and largely crystalline hafnia", "design": {"dopant": "In", "codopant": "Ge", "share": 50}, "added_cations_1e14_per_cm2": {"Ge": 3.63, "In": 3.63}, "method": "Learned potentials made this structure. NEP89 quenched the two films, and PET-MAD relaxed them, and then, with every mass set to 25 u, melted the middle of the stack at 5000 K, held it at 3200 K for 4.5 ps, cooled it to 1400 K in 9 ps and then to 100 K, and relaxed it. r²SCAN at 500 eV (PAW, Γ point, dipole correction) then relaxed it for up to 12 steps, towards 0.12 eV/Å. Atoms tagged 0 stayed where the potentials put them, and those tagged 2 moved as one body. The undoped stacks' and crystalline oxides' values were calculated beforehand in the DFT code, with the same PAW files. A threshold shift is the vacuum step of a blank, which is the same stack with a layer of HfO₂, less this stack's.", "check_against_measurements": "This method missed its check: for six elements, differences between mean shifts were 0.32 V off, where 0.25 was allowed and predicting no change gives 0.44. That supports a large change's direction, and not its size. The other quantities are unchecked. No measured shift was compared for Ge. No measured shift was compared for In.", "limits": "There is no silicon channel, gate metal or fixed charge, and the layer was put at the interface by hand. The potentials have no explicit long-range electrostatics. PET-MAD's energies favour large dipoles more than r²SCAN's do, so it probably exaggerates differences between layers. The slab's free faces can set its gap. The melt's height is fixed by an assumed volume for each oxide, which the added thickness mostly repeats.", "note": "This is one small glass. Its step scatters from glass to glass by 0.6 to 1.2 V, depending on the layer, so only the mean of many is a prediction. A state's shares are as the DFT code divides it among the atoms, and another division would give other shares.", "zero_of_the_shifts": "The blank only adds HfO₂ to HfO₂, which should shift nothing, yet its vacuum step lies 0.26 ± 0.05 V from that of the stack with no layer, for an unknown cause. So the zero of these shifts is unsure by about that much, and those from the blank were mostly more negative than the measured ones. This layer's mean shift is negative from the blank and positive from the stack with no layer, so the calculation doesn't show which way it moves a threshold.", "threshold_shift_of_all_cells_V": {"mean": -0.031, "standard_error": 0.067, "cells": 126, "mean_from_the_stack_with_no_layer": 0.234}, "r2SCAN": {"vacuum_step_hafnia_less_silica_eV": -0.518, "slab_gap_eV": 2.734, "highest_filled_state_shares": {"O": 0.95, "Si": 0.0, "Hf": 0.05, "In": 0.0, "Ge": 0.0}, "lowest_empty_state_shares": {"O": 0.55, "Si": 0.02, "Hf": 0.03, "In": 0.35, "Ge": 0.04}, "threshold_shift_V": -1.104, "largest_force_left_eV_per_angstrom": 0.093, "dopants": {"Ge": {"effective_coordination_number": 4.19, "oxygen_bond_angstrom": 1.78, "share_of_its_oxygens_on_Si": 0.25, "share_of_its_oxygens_on_Hf": 0.56}, "In": {"effective_coordination_number": 3.82, "oxygen_bond_angstrom": 2.067, "share_of_its_oxygens_on_Si": 0.25, "share_of_its_oxygens_on_Hf": 0.58}}, "Si_O_Si_bridges": 44, "oxygens_on_one_Si": 8, "O_O_bonds": 0}, "structure_from_the_learned_potentials": {"cell_angstrom": [10.5, 10.5, 29.0], "elements": "O Si O Si O O O Si Si Si Si O O O O O O O Si O O O O O O O O Si Si O O O Si Si Si Si O O O O O Si O Si Si O O Si O O O Si Si Si O O Si O O O O O O O O O O Si Si O O Si O O O O Hf O Hf O Hf O O O O O O O Hf O O O O Hf O Hf Hf Hf Hf Hf O O O O O O O O Hf Hf O O O O O O O O Hf Hf O O Hf O Hf O O Hf O Hf O Hf O O Hf O Hf O Hf Hf O Hf O O O O O In O O Ge Ge O O O In O O Ge O O In O O In Ge", "tags": "1110001101110111100011001101110100101100111100011110000000010000010000011221121111111212211212212211222212111121112221121222222221121121221211221111111111111111111111", "positions_angstrom": [[9.126, 7.27, 15.069], [3.917, 3.644, 11.259], [6.645, 2.742, 9.805], [8.991, 2.382, 6.452], [5.299, 9.043, 7.351], [9.316, 6.219, 5.366], [1.23, 8.717, 12.206], [9.042, 1.016, 11.825], [4.609, 7.704, 7.934], [0.559, 4.981, 10.445], [6.714, 4.117, 10.641], [2.078, 0.022, 10.512], [9.418, 9.768, 7.713], [0.15, 0.99, 11.996], [6.936, 5.397, 9.666], [1.442, 8.296, 16.415], [4.027, 4.832, 10.091], [3.86, 3.095, 8.239], [1.38, 1.75, 6.811], [6.755, 5.609, 5.358], [3.202, 3.942, 12.646], [4.669, 7.689, 9.578], [10.026, 8.776, 5.365], [5.055, 3.831, 6.1], [6.34, 8.7, 11.477], [8.616, 1.154, 10.245], [8.08, 2.36, 7.806], [4.936, 7.904, 11.202], [9.107, 3.89, 12.519], [0.988, 3.089, 17.337], [10.437, 7.407, 7.564], [2.355, 0.911, 19.22], [5.292, 5.45, 6.032], [2.692, 6.386, 6.383], [2.788, 1.089, 9.543], [8.342, 5.941, 8.992], [9.752, 7.07, 12.441], [9.69, 5.413, 9.693], [0.071, 2.704, 6.724], [8.96, 0.892, 5.748], [1.67, 4.195, 9.582], [2.433, 9.758, 11.887], [1.218, 6.394, 10.925], [0.335, 7.694, 11.368], [9.948, 10.167, 6.215], [8.339, 5.241, 7.551], [8.464, 3.611, 5.533], [7.517, 1.572, 9.104], [8.388, 10.205, 12.478], [3.786, 8.916, 11.771], [5.501, 3.764, 11.731], [4.161, 2.634, 6.717], [5.199, 0.071, 7.866], [8.218, 5.172, 5.932], [0.951, 0.298, 6.213], [2.693, 2.35, 6.046], [10.4, 7.28, 5.933], [2.547, 5.174, 7.476], [3.906, 0.121, 8.844], [10.272, 8.472, 10.045], [8.208, 7.57, 8.833], [5.4, 6.366, 7.399], [3.919, 6.022, 5.349], [6.625, 0.3, 8.574], [1.715, 1.569, 8.374], [3.419, 2.238, 10.579], [4.995, 1.237, 6.74], [9.597, 8.398, 8.563], [3.162, 4.442, 8.804], [3.12, 7.67, 7.277], [1.366, 6.71, 5.531], [9.788, 6.362, 13.901], [5.362, 6.189, 19.965], [1.8, 9.704, 23.647], [1.801, 6.206, 23.651], [9.084, 4.862, 13.837], [4.842, 4.383, 19.074], [1.798, 2.704, 23.648], [7.495, 4.43, 16.222], [0.403, 2.701, 19.935], [4.395, 0.93, 19.44], [3.604, 2.652, 17.945], [8.641, 2.796, 16.07], [8.129, 6.278, 19.852], [6.952, 8.038, 18.133], [4.205, 4.456, 21.638], [10.389, 0.39, 14.808], [9.454, 4.462, 21.636], [2.951, 7.955, 23.223], [4.768, 0.408, 17.499], [0.145, 9.727, 19.952], [9.458, 7.954, 21.638], [5.174, 9.631, 19.913], [2.947, 0.955, 23.22], [6.726, 0.957, 21.834], [10.358, 1.867, 16.211], [0.365, 9.704, 22.118], [5.616, 6.206, 22.122], [5.038, 7.898, 18.856], [1.206, 9.694, 18.117], [9.451, 0.961, 21.635], [1.48, 4.456, 21.833], [9.491, 9.708, 23.586], [9.489, 2.709, 23.587], [10.121, 0.611, 17.794], [9.493, 6.206, 23.593], [5.791, 0.762, 12.542], [9.096, 5.357, 17.354], [3.073, 7.07, 16.441], [9.151, 4.7, 19.478], [6.73, 4.458, 21.832], [9.936, 8.235, 18.005], [3.943, 6.044, 17.999], [2.02, 0.521, 16.651], [4.201, 0.956, 21.637], [7.052, 6.206, 23.65], [4.242, 9.707, 23.595], [2.676, 8.166, 18.788], [8.688, 8.235, 19.594], [8.197, 0.957, 23.219], [0.31, 6.002, 19.931], [4.242, 6.204, 23.591], [8.201, 7.955, 23.222], [1.485, 7.956, 21.832], [2.947, 4.454, 23.221], [7.049, 2.708, 23.649], [6.732, 7.955, 21.833], [5.612, 2.707, 22.121], [7.051, 9.705, 23.648], [9.214, 1.078, 19.572], [2.689, 4.242, 19.459], [5.613, 9.705, 22.122], [6.644, 6.181, 15.363], [8.35, 2.863, 19.37], [0.362, 2.706, 22.118], [8.686, 2.347, 12.745], [8.199, 4.457, 23.221], [1.476, 0.955, 21.831], [10.355, 6.876, 16.636], [0.364, 6.207, 22.122], [5.358, 2.624, 19.977], [2.132, 6.176, 19.208], [4.207, 7.962, 21.64], [4.239, 2.706, 23.59], [6.262, 3.843, 14.553], [4.672, 8.172, 16.767], [3.505, 5.778, 14.941], [5.339, 5.599, 13.822], [4.96, 6.558, 12.093], [7.962, 10.064, 19.677], [3.564, 1.356, 16.646], [1.854, 2.716, 18.82], [6.238, 4.251, 17.677], [6.452, 9.272, 14.431], [0.049, 4.106, 11.755], [6.71, 8.11, 16.051], [3.829, 2.17, 15.139], [7.919, 4.455, 11.638], [0.921, 1.028, 13.586], [0.97, 2.652, 14.414], [2.468, 0.303, 13.157], [5.438, 2.14, 13.89], [0.73, 6.004, 14.621], [1.496, 5.901, 17.374], [2.085, 4.371, 14.304], [6.71, 9.789, 12.803]]}, "structure_after_r2SCAN": {"cell_angstrom": [10.5, 10.5, 29.0], "elements": "O Si O Si O O O Si Si Si Si O O O O O O O Si O O O O O O O O Si Si O O O Si Si Si Si O O O O O Si O Si Si O O Si O O O Si Si Si O O Si O O O O O O O O O O Si Si O O Si O O O O Hf O Hf O Hf O O O O O O O Hf O O O O Hf O Hf Hf Hf Hf Hf O O O O O O O O Hf Hf O O O O O O O O Hf Hf O O Hf O Hf O O Hf O Hf O Hf O O Hf O Hf O Hf Hf O Hf O O O O O In O O Ge Ge O O O In O O Ge O O In O O In Ge", "tags": "1110001101110111100011001101110100101100111100011110000000010000010000011221121111111212211212212211222212111121112221121222222221121121221211221111111111111111111111", "positions_angstrom": [[9.213, 7.366, 14.856], [3.855, 3.671, 11.227], [6.534, 2.761, 9.713], [8.991, 2.382, 6.452], [5.299, 9.043, 7.351], [9.316, 6.219, 5.366], [1.309, 8.667, 12.17], [9.132, 1.043, 11.731], [4.609, 7.704, 7.934], [0.575, 4.99, 10.408], [6.66, 4.101, 10.597], [2.121, -0.058, 10.466], [9.418, 9.768, 7.713], [0.243, 1.06, 11.803], [6.937, 5.41, 9.674], [1.579, 8.442, 16.083], [4.064, 4.84, 10.05], [3.86, 3.095, 8.239], [1.38, 1.75, 6.811], [6.755, 5.609, 5.358], [3.066, 4.117, 12.504], [4.652, 7.693, 9.554], [10.026, 8.776, 5.365], [5.055, 3.831, 6.1], [6.424, 8.725, 11.31], [8.61, 1.272, 10.2], [8.08, 2.36, 7.806], [5.021, 7.911, 11.141], [9.123, 3.864, 12.466], [1.166, 3.254, 16.898], [10.437, 7.407, 7.564], [2.527, 1.101, 18.832], [5.292, 5.45, 6.032], [2.692, 6.386, 6.383], [2.782, 1.078, 9.54], [8.342, 5.941, 8.992], [9.769, 7.042, 12.276], [9.706, 5.421, 9.656], [0.071, 2.704, 6.724], [8.96, 0.892, 5.748], [1.684, 4.174, 9.569], [2.513, 9.707, 11.843], [1.27, 6.405, 10.812], [0.397, 7.696, 11.289], [9.948, 10.167, 6.215], [8.339, 5.241, 7.551], [8.464, 3.611, 5.533], [7.474, 1.601, 9.087], [8.543, 10.163, 12.292], [3.888, 8.898, 11.781], [5.45, 3.728, 11.713], [4.161, 2.634, 6.717], [5.199, 0.071, 7.866], [8.218, 5.172, 5.932], [0.951, 0.298, 6.213], [2.693, 2.35, 6.046], [10.4, 7.28, 5.933], [2.547, 5.174, 7.476], [3.906, 0.121, 8.844], [10.316, 8.512, 10.007], [8.208, 7.57, 8.833], [5.4, 6.366, 7.399], [3.919, 6.022, 5.349], [6.625, 0.3, 8.574], [1.715, 1.569, 8.374], [3.377, 2.236, 10.582], [4.995, 1.237, 6.74], [9.597, 8.398, 8.563], [3.162, 4.442, 8.804], [3.12, 7.67, 7.277], [1.366, 6.71, 5.531], [9.838, 6.367, 13.745], [5.572, 6.33, 19.642], [1.997, 9.845, 23.28], [1.998, 6.347, 23.285], [9.066, 4.897, 13.739], [4.993, 4.544, 18.782], [1.995, 2.844, 23.281], [7.66, 4.538, 15.978], [0.568, 2.878, 19.538], [4.56, 1.083, 19.063], [3.739, 2.868, 17.549], [8.711, 2.85, 15.826], [8.308, 6.377, 19.531], [7.143, 8.144, 17.857], [4.402, 4.597, 21.271], [10.418, 0.424, 14.58], [9.652, 4.603, 21.27], [3.148, 8.096, 22.856], [4.938, 0.629, 17.096], [0.359, 9.88, 19.61], [9.655, 8.095, 21.272], [5.349, 9.801, 19.541], [3.144, 1.095, 22.854], [6.923, 1.098, 21.468], [10.427, 1.962, 15.912], [0.562, 9.845, 21.751], [5.813, 6.347, 21.756], [5.226, 8.03, 18.555], [1.355, 9.835, 17.765], [9.648, 1.102, 21.268], [1.677, 4.597, 21.466], [9.688, 9.849, 23.219], [9.686, 2.85, 23.221], [10.276, 0.725, 17.475], [9.69, 6.347, 23.227], [5.998, 0.841, 12.279], [9.287, 5.445, 17.059], [3.238, 7.268, 16.186], [9.327, 4.803, 19.151], [6.927, 4.598, 21.465], [10.094, 8.38, 17.692], [4.118, 6.223, 17.733], [2.17, 0.655, 16.277], [4.398, 1.096, 21.271], [7.249, 6.346, 23.284], [4.439, 9.848, 23.229], [2.852, 8.328, 18.417], [8.851, 8.332, 19.273], [8.394, 1.097, 22.853], [0.477, 6.16, 19.58], [4.439, 6.344, 23.224], [8.398, 8.096, 22.855], [1.682, 8.096, 21.465], [3.144, 4.594, 22.855], [7.246, 2.849, 23.282], [6.929, 8.095, 21.467], [5.809, 2.848, 21.755], [7.248, 9.846, 23.282], [9.366, 1.193, 19.242], [2.836, 4.407, 19.117], [5.81, 9.846, 21.756], [6.77, 6.27, 15.137], [8.502, 2.972, 19.049], [0.559, 2.847, 21.752], [8.779, 2.308, 12.743], [8.396, 4.597, 22.854], [1.673, 1.096, 21.464], [10.525, 6.988, 16.37], [0.561, 6.348, 21.755], [5.512, 2.757, 19.615], [2.312, 6.353, 18.932], [4.404, 8.102, 21.274], [4.436, 2.846, 23.223], [6.405, 3.88, 14.379], [4.873, 8.323, 16.478], [3.606, 5.848, 14.794], [5.412, 5.608, 13.716], [5.118, 6.554, 11.978], [8.143, 10.172, 19.358], [3.681, 1.543, 16.295], [2.014, 2.906, 18.422], [6.413, 4.4, 17.429], [6.564, 9.456, 14.243], [0.038, 4.122, 11.692], [6.924, 8.21, 15.778], [3.898, 2.411, 14.782], [7.893, 4.314, 11.578], [1.001, 1.051, 13.399], [1.013, 2.69, 14.157], [2.544, 0.29, 13.068], [5.62, 2.195, 13.651], [0.777, 5.987, 14.439], [1.686, 6.074, 17.101], [2.235, 4.326, 14.374], [6.843, 9.838, 12.591]]}, "run_times": ["melt and quench of 2 cells with the learned potential PET-MAD, 64 runs (166 atoms): 2,093 to 8,731 s each on 4 vCPUs (AMD EPYC, Intel Xeon).", "r²SCAN relaxation, 128 runs (166 atoms): 123 to 1,197 s each on 16 vCPUs (AMD EPYC, Intel Xeon).", "HSE06 single point, 4 runs (166 atoms): 577 to 977 s each on 16 vCPUs (AMD EPYC, Intel Xeon)."]}